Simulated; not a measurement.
{"property": "adsorption energy", "adsorbate": "GaCl3", "adsorbate_name": "gallium trichloride", "adsorbate_formula": "Cl3Ga", "surface": "bare TiN(100)", "series": ["Adsorption of compounds of Ga on bare TiN(100), changing the ligands", "Adsorption of the compounds MCl3 on bare TiN(100), changing the central atom M", "Adsorption of GaCl3 on the metals, nitrides and oxides that meet in selective deposition, changing the surface"], "definition": "The energy of the slab with one adsorbate, less those of the relaxed clean slab and the free adsorbate, so that a negative one means binding. It has no zero-point, thermal or spin–orbit term.", "method": "Plane-wave PAW DFT, with a dipole correction and Gaussian smearing of 0.2 eV, extrapolated to none. r²SCAN+rVV10 relaxed the slabs at a cutoff of 570 eV with a shifted 2×2 mesh, and their energies are single points with a Γ-centred 3×3 mesh. rev-vdW-DF2 and vdW-DF2 each relaxed the lowest structure and its references again, with no search of its own (so a looser form may be lower in it) and with the slab scaled to its own lattice, at 510 eV (570 for vdW-DF2). The free adsorbate is in a box, at Γ with 0.01 eV of smearing. The DFT code's cutoffs are the middle of a smooth edge, and its single points have its search for lower electronic states. The slab's runs have no spin.", "slab": "The slab was cut from the bulk crystal, with 4 atomic layers. The lowest 2 are held at the bulk's places. Its cell has 52 Ti and 52 N, and one adsorbate on one side, which is 0.86 per nm².", "search": "The learned potential PET-MAD with D3 and another learned potential proposed poses from 208 starts and 48 further moves. DFT took a few steps in 9 trials, and went on to relax 3. The search was for the whole molecule, and didn't look for its reactions, whose products may lie much lower. Starts were put in contact, so a barrier may lie between the gas and a structure here.", "known_errors": "Against 5 measured energies of small molecules on RuO₂, IrO₂ and TiN, r²SCAN+rVV10 failed our check. It missed them by 0.47 eV on average (41% of their mean), mostly binding too strongly. The other methods' errors in the energies were 31% in rev-vdW-DF2, 17% in vdW-DF2 and 36% in RPBE. None of those adsorbates had Cl or Ga. Against the RPA on its own structures, on Cu, Ru, Mo and TiN, r²SCAN+rVV10 bound molecules more strongly by 0.42 eV on average (44%, in 38 cases), and atoms and radicals by 0.45 eV (12%, in 17). rev-vdW-DF2 did so by 21% and 13%. In 70 random cases, two searches that were at least as thorough as this one differed by over 0.05 eV in five (by up to 1.2 eV, or about 50%), and in a sixth only one of them found a minimum with the molecule whole. So a lower structure is missed in a few per cent or more. In 25 cases, 1.3 to 2 times the area moved the energy by 0.02 eV on average (1%), and 0.19 at most. On ten metallic faces two more held layers moved CO's and O's energies by 0.06 eV on average (2%), and by 0.13 at most. ", "notes": ["The energies count from a single molecule, but its vapour can be largely dimers or larger clusters, from which it would bind less strongly."], "doubts": ["Some of these results are doubtful; see the notes after them."], "adsorption_energy_eV": {"r²SCAN+rVV10": -3.26, "rev-vdW-DF2": null, "vdW-DF2": null}, "why_null": {"rev-vdW-DF2": "It didn't keep this form in that functional. It is split into ClGa (bonded to the surface's Ti) and 2 × Cl (bonded to the surface's Ti). Within the adsorbate 2 Ga–Cl bonds opened.", "vdW-DF2": "It didn't keep this form in that functional. It is split into ClGa (bonded to the surface's Ti) and 2 × Cl (bonded to the surface's Ti). Within the adsorbate 2 Ga–Cl bonds opened."}, "lower_product_from_another_start": {"about": "So in r²SCAN+rVV10 the whole adsorbate is at best metastable. The barrier to this wasn't calculated and may be high, and other products may lie lower.", "binding": "It is split into ClGa (bonded to the surface's Ti) and 2 × Cl (bonded to the surface's Ti). Within the adsorbate 2 Ga–Cl bonds opened.", "energy_from_the_same_zero_eV": {"r²SCAN+rVV10": -3.41, "rev-vdW-DF2": -3.25, "vdW-DF2": -3.82}}, "in_r²SCAN+rVV10": {"geometry": {"about": "A bond here is a distance within 0.4 Å of the sum of two covalent radii, or 0.3 Å with H.", "binding": "3 of its Cl are each bonded to 1 Ti of the surface; its Ga is bonded to 1 Ti of the surface.", "bonds_to_the_surface": {"adsorbate Cl (which had bonds to 1 Ga) to surface Ti (which had 5 N among its neighbours)": {"ang": [2.44, 2.44, 2.45], "bond_index_ICOBI": [0.48, 0.48, 0.47]}, "adsorbate Ga (which had bonds to 3 Cl) to surface Ti (which had 5 N among its neighbours)": {"ang": [2.98], "bond_index_ICOBI": [0.24]}}, "height_of_its_lowest_Cl_over_the_outermost_N_and_Ti_ang": 2.47, "its_most_changed_bonds_free_and_adsorbed_ang": {"Ga–Cl": [[2.1, 2.647], [2.1, 2.646], [2.1, 2.536]]}, "angles_free_and_adsorbed_deg": {"at its bonded Ga": [[120.0, 120.0, 120.0], [80.2, 80.2, 160.4]]}, "largest_move_in_the_slab_but_for_H_ang": {"Ti": 0.17}, "shortest_distance_to_its_periodic_images_ang": 5.75}, "parts_of_the_energy_eV": {"straining_the_slab": 0.86, "straining_the_adsorbate": 4.84, "between_its_periodic_images_without_the_slab": -0.01, "joining_the_two_in_those_shapes": -8.95}, "rVV10's_term_within_the_whole_eV": -0.53, "bader_charges_e": {"net_on_the_adsorbate's_atoms": -1.36, "at_its_closest_bonds_before_and_after": {"adsorbate Cl (which had bonds to 1 Ga)": [-0.54, -0.69], "adsorbate Ga (which had bonds to 3 Cl)": [1.61, 0.69], "surface Ti (which had 5 N among its neighbours)": [1.84, 1.92]}}, "dipole_of_the_free_adsorbate_debye": 0.0, "work_function_clean_and_covered_eV": [2.78, 4.38], "d_band_centre_of_the_clean_site_from_the_fermi_level_eV": {"Ti": 0.83}, "vibrations": {"about": "Harmonic and unscaled. The slab is fixed but for atoms bonded to the adsorbate (unless 6.5 or more times as heavy as their partner), so some modes are partly the slab's. The zero-point change is with all of it fixed. The adsorbed list has only modes with over 12% of their kinetic energy on the adsorbate, so it may lack the Ga–Ti stretching against the surface, in which mostly the slab's lighter atom moves. Modes against the surface are rough, and those under 100 cm⁻¹ aren't listed.", "free_per_cm": [464, 464, 378, 138, 125, 125], "adsorbed_per_cm": [316, 297, 283, 216, 196, 194, 188, 181, 163, 143, 114, 114], "change_of_zero_point_energy_on_adsorption_eV": 0.0}, "other_relaxed_structures": [{"binding": "2 of its Cl are each bonded to 1 Ti of the surface; its Ga is bonded to 1 Ti of the surface.", "closest_bonds": ["adsorbate Cl (which had bonds to 1 Ga) to surface Ti (which had 5 N among its neighbours), 2.45 Å", "adsorbate Cl (which had bonds to 1 Ga) to surface Ti (which had 5 N among its neighbours), 2.45 Å"], "energy_from_the_same_zero_eV": -3.2}], "structure": {"about": "In Å, from the slab's nearest atom, with z along the outward normal.", "cell_ang": [[10.77, 0.0, 0.0], [0.0, 10.77, 0.0], [0.0, 0.0, 27.0]], "adsorbate": ["Ga -0.48 -0.10 2.39", "Cl 2.00 0.40 2.45", "Cl 0.47 -2.57 2.38", "Cl -0.55 2.55 2.38"], "nearest_atoms_of_the_slab": ["N 0.00 0.00 0.00", "Ti 0.43 -2.15 -0.03", "Ti -0.42 2.15 -0.03", "Ti 2.07 0.41 0.00", "Ti -2.08 -0.41 -0.11", "N 0.83 -4.18 -0.11", "N -0.84 4.18 -0.11", "N -2.51 1.66 -0.07", "N -1.67 -2.50 -0.07", "N 2.50 -1.67 -0.08", "N 1.66 2.50 -0.09", "N 4.15 0.83 -0.05", "Ti -2.91 3.73 -0.17", "Ti -1.25 -4.56 -0.18", "Ti 2.91 -3.73 -0.17", "Ti 1.25 4.57 -0.18"]}}, "orbital_levels_from_the_vacuum_eV": {"about": "An empty level within 1.2 eV of the vacuum is left out.", "r²SCAN+rVV10": {"free_adsorbate": {"highest_filled": -8.37, "lowest_empty": -2.71}}}, "notes_on_the_results": {"doubts": ["It counts as whole, but has 3 Ga–Cl bonds stretched by over 18%, and so has gone part of the way to a reaction."]}, "runs_below": "They are those on the slab with its adsorbate, and any that ran out of memory. The references' had like inputs, and are left out with their warnings. The first steps were stopped after six on purpose, which the DFT code can call a failure.", "run_times": ["relaxations with a learned potential, and not DFT (108 atoms): 15 s on one shared H100.", "search for poses with the learned potential PET-MAD-S 1.6.0 and D3 (108 atoms): 585 s on 16 vCPUs (Intel Xeon).", "r²SCAN+rVV10 first steps from several poses in the DFT code, 3 runs (108 atoms): 160 to 1,307 s each on 8 vCPUs (AMD EPYC, Intel Xeon).", "r²SCAN+rVV10 forces at displaced structures, for vibrations, in the DFT code (108 atoms): 2,910 s on 8 vCPUs (AMD EPYC).", "r²SCAN+rVV10 single point, 3 runs (108 atoms): 191 to 456 s each on 16 vCPUs (AMD EPYC, Intel Xeon).", "run in the DFT code that needed more memory: 362 s on 8 vCPUs (AMD EPYC).", "rev-vdW-DF2 relaxation, 2 runs (108 atoms): 82 to 139 s each on 8 vCPUs (AMD EPYC).", "rev-vdW-DF2 single point, 2 runs (108 atoms): 99 to 123 s each on 16 vCPUs (Intel Xeon).", "vdW-DF2 relaxation, 2 runs (108 atoms): 194 to 281 s each on 8 vCPUs (AMD EPYC, Intel Xeon).", "vdW-DF2 single point, 2 runs (108 atoms): 285 s each on 16 vCPUs (Intel Xeon)."]}